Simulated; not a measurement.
{"formula": "NbV2W", "space_group": "Fm-3m", "property": "Bader charges", "method": {"name": "r²SCAN, with Bader's analysis of the density", "program": "our DFT code", "known_error": "In our tests on over 100 crystals, our DFT code's and VASP's mean charges of an element differed by 0.01 e in the median, and by about 0.3 e at most, in perchlorates, where our DFT code's match a calculation with all the electrons."}, "notes": ["A Bader charge is not an oxidation state: in a salt it's usually smaller, and in an alloy it also counts how the atoms share the space.", "Our own script averages the atoms' charges, and gives any maximum of the density on a bond between two like atoms of a non-metal or metalloid to those atoms.", "Electrons between the atoms, as in an electride, count as an atom's unless the density has a maximum there.", "The values leave out spin–orbit coupling."], "values": {"mean_charges_e": {"Nb": 0.27, "V": 0.51, "W": -1.28}, "mean_basin_volumes_Å3": {"Nb": 15.8, "V": 11.4, "W": 21.4}}, "structure": {"cell": {"a": 6.215}, "sites": [["Nb", "4a", 0, 0, 0], ["V", "8c", 0.25, 0.25, 0.25], ["W", "4b", 0.5, 0.5, 0.5]], "relaxed_in": "r²SCAN", "starting_structure": "a calculated one from the Alexandria database"}, "ground_state": {"method": "r²SCAN", "program": "our DFT code", "energy_above_hull_meV_per_atom": 80, "magnetic_order": "none"}, "run_times": {"this_property": ["Our DFT code, r²SCAN single point with Bader charges (4 atoms, 15×15×15 k-mesh): 11 s on 4 vCPUs (AMD EPYC)."]}}